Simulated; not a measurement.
{"formula": "Pd3Pt2Ag3", "space_group": "Immm", "property": "electric field gradients and quadrupole couplings", "method": {"name": "r²SCAN", "program": "our DFT code", "known_error": "These runs use's own PAW data, which differ from the ground state's."}, "notes": ["The gradients are for atoms at rest. Vzz is the tensor's principal value of largest size. A coupling is the size of eQVzz/h, for the isotope's tabulated quadrupole moment Q (Stone, IAEA, INDC(NDS)-0833, 2021). A site's number counts its element's sites in the structure's order.", "Spin–orbit coupling is left out, which can move the gradients at and beside Pt. In our tests it moved some heavy elements' by next to nothing, and Bi's in Bi₂Se₃ by over half.", "We haven't compared a gradient at Pt with measurement, so the known error doesn't cover it."], "caution": "Some of these results are doubtful; see the notes after them.", "values": {"sites": {"Pd1": {"Vzz_1e21_V_per_m2": -3.25, "asymmetry": 0.14, "isotope": "105Pd", "quadrupole_coupling_size_MHz": 51.9, "highest_NQR_line_MHz": 15.5}, "Pd2": {"Vzz_1e21_V_per_m2": -2.41, "asymmetry": 0.17, "isotope": "105Pd", "quadrupole_coupling_size_MHz": 38.5, "highest_NQR_line_MHz": 11.5}, "Pt": {"Vzz_1e21_V_per_m2": -5.22, "asymmetry": 0.65, "Vzz_axis": "along c"}, "Ag1": {"Vzz_1e21_V_per_m2": -1.27, "asymmetry": 0.82}, "Ag2": {"Vzz_1e21_V_per_m2": -1.04, "asymmetry": 0.4}}}, "structure": {"cell": {"a": 3.919, "b": 3.973, "c": 16.2}, "sites": [["Pd", "2a", 0, 0, 0], ["Pd", "4j", 0.5, 0, 0.1262], ["Pt", "4i", 0, 0, 0.2489], ["Ag", "2c", 0.5, 0.5, 0], ["Ag", "4j", 0.5, 0, 0.3757]], "relaxed_in": "r²SCAN", "starting_structure": "a calculated one from the Alexandria database"}, "ground_state": {"method": "r²SCAN", "program": "our DFT code", "energy_above_hull_meV_per_atom": 42, "magnetic_order": "none"}, "notes_on_the_results": {"notes": ["By Löwdin's projections in our DFT code, Pt's d orbitals hold 9.09 electrons, and dxy + dx²−y² − (dxz + dyz)/2 − dz² is −0.13, with z along the axis of Vzz. These counts move charge from anions to cations, so they compare only between sites with like neighbours, and to about 0.03 electron. A positive imbalance makes Vzz more positive, but uneven p orbitals, which aren't counted, often outweigh it.", "The gradient at Pd1, Pd2 and Pt is what is left of large parts that cancel. In our repeats of gradients over 0.3 × 10²¹ V/m² that passed our other checks, our DFT code's and VASP's sizes differed by over a quarter at 3 of 36 sites of Pd.", "At Pd1, Pd2, Ag1 and Ag2, a coarser mesh of k-points may change the gradient by up to a quarter, or by 0.04 × 10²¹ V/m² where it is small.", "Where the asymmetry is near 1, Vzz's sign and axis say little."]}, "run_times": {"this_property": ["Our DFT code, r²SCAN single point with electric field gradients (8 atoms, 3,087 k-points): 2.5 min on 4 vCPUs (Intel Xeon).", "Our DFT code, r²SCAN single point with electric field gradients on a coarser k-mesh as a check (8 atoms, 1,600 k-points): 41 s on 4 vCPUs (Intel Xeon).", "Our DFT code, r²SCAN single point (8 atoms, 675 k-points): 38 s on 4 vCPUs (AMD EPYC).", "Together these used 15 vCPU-minutes."]}}